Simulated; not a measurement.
{"formula": "Al4V2O9", "space_group": "P-3c1", "property": "electric field gradients and quadrupole couplings", "method": {"name": "r²SCAN+U (U = 1 eV on V)", "program": "dft", "known_error": "In our tests on 74 crystals, none a known magnet or with a U, 83 quadrupole couplings lay typically 10% from the measured ones, but small ones can be far off, and in four salts with nearly degenerate d orbitals Fe's Mössbauer splittings were mostly 1.6 to 3 times too large."}, "notes": ["The gradients are for atoms at rest. Vzz is the tensor's principal value of largest size. A coupling is the size of eQVzz/h, for the isotope's tabulated quadrupole moment Q (Stone, IAEA, INDC(NDS)-0833, 2021). A site's number counts its element's sites in the structure's order.", "The gradients are those of the magnetic state, whose order, uneven filling of the orbitals or slight distortion can give a site a gradient or an asymmetry that the structure's symmetry forbids. Where it makes a site's atoms differ, the largest is given. An NQR line leaves out the hyperfine field of that order, which would split it.", "The remaining notes are on the crystal's structure and ground state.", "In our tests on oxides, the gap in r²SCAN with a U missed measured ones by 0.5 eV on average, and was about as often too wide as too narrow.", "r²SCAN+U can choose the wrong magnetic order, or give one to a crystal that really has none."], "caution": "The crystal's structure or ground state is in some doubt; see the notes after the results.", "values": {"sites": {"Al1": {"Vzz_1e21_V_per_m2": 0.44, "asymmetry": 0.0, "Vzz_axis": "along c", "isotope": "27Al", "quadrupole_coupling_size_MHz": 1.55, "highest_NQR_line_MHz": 0.465}, "Al2": {"Vzz_1e21_V_per_m2": 0.36, "asymmetry": 0.01, "Vzz_axis": "along c", "isotope": "27Al", "quadrupole_coupling_size_MHz": 1.27, "highest_NQR_line_MHz": 0.38}, "V": {"Vzz_1e21_V_per_m2": 9.33, "asymmetry": 0.01, "isotope": "51V", "quadrupole_coupling_size_MHz": 11.7, "highest_NQR_line_MHz": 2.51}, "O1": {"Vzz_1e21_V_per_m2": -4.49, "asymmetry": 0.27, "isotope": "17O", "quadrupole_coupling_size_MHz": 2.78, "highest_NQR_line_MHz": 0.822}, "O2": {"Vzz_1e21_V_per_m2": -3.15, "asymmetry": 0.73, "isotope": "17O", "quadrupole_coupling_size_MHz": 1.95, "highest_NQR_line_MHz": 0.54}}}, "structure": {"cell": {"a": 4.873, "c": 13.247}, "sites": [["Al", "4d", "1/3", "2/3", 0.018], ["Al", "4d", "1/3", "2/3", 0.3158], ["V", "4c", 0, 0, 0.1458], ["O", "6f", 0.3191, 0, 0.25], ["O", "12g", 0.027, 0.3766, 0.9185]], "relaxed_in": "r²SCAN+U (U = 1 eV on V)", "starting_structure": "a calculated one from the Alexandria database"}, "ground_state": {"method": "r²SCAN+U", "program": "dft", "energy_above_hull_meV_per_atom": 36, "magnetic_order": "antiferromagnetic"}, "notes_on_the_results": {"notes": ["By Löwdin's projections, Al1's p orbital along the axis of Vzz holds 0.42 electrons, and the two across it 0.43 each on average; Al2's p orbital along the axis of Vzz holds 0.41 electrons, and the two across it 0.44 each on average. These counts move charge from anions to cations, so they compare only between sites with like neighbours, and to about 0.03 electron. In our tests an imbalance of under 0.2 electron followed the gradient poorly.", "The remaining notes are on the crystal's structure and ground state.", "The electrons with a U may settle in several states, and this is the lowest that a search found in this cell."]}, "run_times": {"this_property": ["r²SCAN+U single point with electric field gradients (60 atoms, 72 k-points, spin-polarised): 48 s on 16 vCPUs (AMD EPYC).", "r²SCAN+U single point (60 atoms, 72 k-points, spin-polarised): 62 s on 16 vCPUs (AMD EPYC).", "Together these used 29 vCPU-minutes."]}}